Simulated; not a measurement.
{"formula": "BaGeS3", "space_group": "C2/m", "property": "band gap under pressure", "method": {"name": "r²SCAN+rVV10, from cells of slightly less and more volume with the shape and atoms relaxed, at 0 K", "program": "dft", "known_error": "In our tests of r²SCAN on nine mostly stiff crystals without moments, the gap's dE/d ln V was on average 1.0 eV from the measured one and its dE/dP 7 meV per GPa, though a soft crystal's error per GPa can be many times that."}, "notes": ["The remaining notes are on the crystal's structure and ground state.", "The gap in r²SCAN+rVV10 is typically 20 to 30% too narrow, by our tests."], "caution": "Some of these results are doubtful; see the notes after them.", "values": {"gap_slope_with_pressure_meV_per_GPa": null, "gap_slope_with_log_volume_eV": null, "least_direct_gap_slope_with_log_volume_eV": 3.51, "hydrostatic_bulk_modulus_GPa": 33.2}, "structure": {"cell": {"a": 11.214, "b": 9.239, "c": 4.985, "beta": 91.5}, "sites": [["Ba", "4i", 0.1913, 0, 0.7438], ["Ge", "4g", 0, 0.332, 0], ["S", "4i", 0.3947, 0, 0.2275], ["S", "8j", 0.1254, 0.2073, 0.2398]], "relaxed_in": "r²SCAN+rVV10", "starting_structure": "a calculated one from the Alexandria database"}, "ground_state": {"method": "r²SCAN+rVV10", "program": "dft", "energy_above_hull_meV_per_atom": 30, "band_gap_eV": 2.47, "magnetic_order": "none"}, "notes_on_the_results": {"notes": ["With 2% less and more volume (steps of 0.02 in ln V), and the shape and atoms relaxed, the pressure changes by +0.70 and −0.63 GPa, which is a bulk modulus of 33.2 GPa. Each 1% of volume changes a by 0.68%, b by 0.15% and c by 0.17%, and the angles too.", "The r²SCAN+rVV10 gap changes by −64 meV when squeezed and by +29 meV when stretched. Those make no single slope. The squeezed side alone gives a dE/d ln V of 3.19 eV and the stretched side 1.46, and neither counts as a result.", "The least direct gap changes by −72 meV when squeezed and by +68 meV when stretched, so its dE/d ln V is 3.51 eV and its dE/dP is −105.7 meV per GPa.", "The remaining notes are on the crystal's structure and ground state.", "The crystal lies 30 meV per atom above another structure of this formula, one from the Materials Project in space group P2_1/c."]}, "run_times": {"this_property": ["r²SCAN+rVV10 relaxation in a fixed cell, 9 runs (10 atoms, 160 k-points): from 11 s (3 steps) to 25 s (5 steps) on 16 vCPUs (Intel Xeon), summing to 2.6 min.", "r²SCAN+rVV10 single point with band energies, 3 runs (10 atoms, 40 k-points): from 15 s (bands at 39 k-points) to 16 s (bands at 40 k-points) on 4 vCPUs (Intel Xeon), summing to 47 s.", "Together these used 45 vCPU-minutes."]}}